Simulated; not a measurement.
{"formula": "Y3ZnAl3Si2", "space_group": "P-62m", "property": "plasma frequency and Fermi velocity", "method": {"name": "r²SCAN", "program": "The DFT code and BoltzTraP2 26.3.1", "known_error": "In our tests on 28 metals, its plasma frequencies missed the measured ones by 13% in the median and were mostly too high, most of all in the magnets Fe and FeSn, at 1.7 and 2.6 times the measured."}, "notes": ["BoltzTraP2 interpolated the bands from 126 irreducible k-points. The sums over the Fermi surface are at 300 K, without spin–orbit coupling. The plasma frequency is Drude's, unscreened. All electrons are taken to have one mean free path λ, which isn't calculated. Correlations that make electrons heavier are left out."], "values": {"plasma_frequency_eV": 3.03, "rms_fermi_velocity_1e5_m_per_s": 4.18, "resistivity_times_mean_free_path_1e-16_ohm_m2": 24.6, "lowest_plasma_frequency_eV": 2.66, "highest_plasma_frequency_eV": 3.19, "resistivity_times_mean_free_path_along_best_axis_1e-16_ohm_m2": 22.6, "resistivity_times_mean_free_path_along_worst_axis_1e-16_ohm_m2": 30.1}, "structure": {"cell": {"a": 6.987, "c": 4.159}, "sites": [["Y", "3f", 0.4037, 0, 0], ["Zn", "1a", 0, 0, 0], ["Al", "3g", 0.7561, 0, 0.5], ["Si", "2d", "1/3", "2/3", 0.5]], "relaxed_in": "r²SCAN", "starting_structure": "a calculated one from the Alexandria database"}, "ground_state": {"method": "r²SCAN", "program": "dft", "energy_above_hull_meV_per_atom": 18, "magnetic_order": "none"}, "notes_on_the_results": {"notes": ["The plasma frequency is 3.19 eV in the ab plane and 2.66 along c, with a root mean square of 3.03. On their own k-mesh, these sums have 0.39 states per eV and atom at the Fermi level.", "The resistivity times λ is 22.6 × 10⁻¹⁶ Ω m² in the ab plane and 30.1 along c, with a harmonic mean of 24.6."]}, "run_times": {"this_property": ["r²SCAN single point with band energies (9 atoms, 360 k-points, bands at 48 k-points): 14 s on 4 vCPUs (AMD EPYC).", "r²SCAN single point with band energies, 2 runs (9 atoms, 360 k-points): 8 s (bands at 126 k-points) and 11 s (bands at 320 k-points) on 16 vCPUs (AMD EPYC).", "BoltzTraP2, band interpolation and Boltzmann transport, 2 runs (9 atoms, 4 bands): 3 s (126 irreducible k-points) and 4 s (48 irreducible k-points) on 4 vCPUs (AMD EPYC).", "Together these used 6.5 vCPU-minutes."]}}